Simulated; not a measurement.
{"material": "Hf0.5Zr0.5O2, as a (001) film at -1% biaxial strain", "series": ["Hf0.5Zr0.5O2, in a cell of 32 formula units, as a (001) film: the strain changes", "Fluorite oxides, in a cell of 32 formula units, as a (001) film at -1% strain: the host changes", "Hf0.5Zr0.5O2, in a cell of 32 formula units, as a film at -1% strain: the film's plane changes"], "method": "Plane-wave PAW DFT in our DFT code, with static nuclei, in a neutral periodic cell of 32 formula units, Hf16Zr16O64. Structures were searched with the learned potential PET-MAD, which also proposed the steps, and relaxed on r²SCAN+rVV10's forces at the k-point (¼, ¼, ¼). Values in r²SCAN, PBEsol and LDA are each relaxed again in that functional, on its own lattice, and HSE06's are single points on the r²SCAN+rVV10 structures. Energies, gaps and charges are taken on four k-points that include Γ, after a search for lower electronic states, which also tries spin in the main method, and in the others if the gap is narrow. A gap is between the last filled and the first empty level there, a defect's included. The smooth cutoff is centred at 570 eV, or 510 eV in HSE06. The film is a bulk cell with no surfaces, whose plane is held at this strain from the same composition's stress-free polar phase (positive is tensile). It can stretch and shear out of that plane. The polar phase's long axis is a, its polar and spacer layers alternate along b, and its polar axis is c. Space groups are those of the pure oxides. Each phase was tested for a plateau by relaxing its atoms further, towards 0.001 eV/Å, and then its cell if they moved, and any fall of over 0.5 meV per formula unit was kept. The cations are in one fixed quasi-random arrangement. VASP 6.6.1 repeated the r²SCAN+rVV10 points at (¼, ¼, ¼) and 600 eV. Coordinations are Hoppe's effective ones, with their weighted bond lengths. Each rival phase is clamped to the same plane, in the lowest of the orientations that fit it best. The polar phase has the film's named orientation, and is listed again in its own lowest one, which is the fair match for its rivals. Lattices are in the first one's axes. The other methods keep the main one's orientations, which needn't be their lowest, as the functionals differ in how far they favour a denser one. A phase that wasn't found may last in an orientation that fits less well. Two cells' levels are lined up by the mean electrostatic potential at their O atoms. There is no vibrational, surface or interface energy.", "known_errors": ["The checks against measurements give mean differences, for r²SCAN+rVV10 unless another method is named. Our marks were set beforehand. A value's is in brackets, and changes between compositions or stresses have to be within 50% of their size, with 80% going the right way.", "The polar phase's lattice constants, against measured ones of HfO2 with Ce, Y or Zr and of ZrO2: 0.6% off on 16 values (mark 1%). This met our marks.", "The HSE06 gap, against a film of Hf0.5Zr0.5O2: 6% too high on 1 value (mark 10%). This met our marks.", "The tetragonal phase's energy over the monoclinic's at 0 K, against the heats of that change in hot HfO2 and ZrO2: 28% too high on 2 values (mark 30%); the change is 98% off. This missed our marks.", "Whether the dopants with which one lab found a high remanent polarisation (Y, La, Sr, Ba, Nd, Sm and Er) favour polar over monoclinic HfO2, at 6.25%, more than those with a low one (Al, Ga, In, Mg, Co and Ni): 42 of 42 pairs go the right way. This met our marks. The order within either group wasn't tested.", "Which way HfO2's phases move with more Y, Sr, Ba, Mg or Ce, against experiment: 5 of 6 go the right way. This met our marks. The wrong one is Mg's.", "Other dopants weren't checked, nor the effects of vacancies or strain.", "VASP's r²SCAN+rVV10 differs by 6% on 23 energies (of 36 meV per formula unit on average).", "In undoped crystals, on 33 energies (of 47 meV per formula unit on average), the differences from the RPA are 6% for r²SCAN+rVV10, 33% for r²SCAN, 13% for PBEsol, 35% for LDA and 50% for HSE06.", "A doped cell's stress-free phases are searched twice, the second time harder. So a lower form may remain.", "Another quasi-random arrangement of the dopants changed 84 energies between phases by 24% on average, and 28 meV per formula unit at most."], "energy_over_the_polar_phase_meV_per_formula_unit": {"monoclinic (P2₁/c)": {"r²SCAN+rVV10": -31.8, "r²SCAN": -46.6, "PBEsol": -48.0, "LDA": -36.1, "HSE06": -53.6, "r²SCAN+rVV10 in VASP": -31.8, "methods_agree_on_the_sign": "yes"}, "antipolar orthorhombic (Pbca)": {"r²SCAN+rVV10": -22.6, "r²SCAN": -19.2, "PBEsol": -19.2, "LDA": -20.7, "HSE06": -17.7, "r²SCAN+rVV10 in VASP": -22.9, "methods_agree_on_the_sign": "yes"}, "tetragonal (P4₂/nmc)": {"r²SCAN+rVV10": 54.1, "r²SCAN": 57.0, "PBEsol": 50.4, "LDA": 39.3, "HSE06": 53.1, "r²SCAN+rVV10 in VASP": 55.1, "methods_agree_on_the_sign": "yes"}, "non-polar orthorhombic (Pbcn)": {"r²SCAN+rVV10": 79.3, "r²SCAN": 38.8, "PBEsol": 76.9, "LDA": 133.8, "HSE06": 9.4, "r²SCAN+rVV10 in VASP": 83.8, "methods_agree_on_the_sign": "yes"}, "best-oriented polar": {"r²SCAN+rVV10": 0.0, "r²SCAN": 0.0, "PBEsol": 0.0, "LDA": 0.0, "HSE06": 0.0, "r²SCAN+rVV10 in VASP": 0.0, "methods_agree_on_the_sign": "too close to tell"}}, "lowest_of_these": {"r²SCAN+rVV10": "monoclinic", "r²SCAN": "monoclinic", "PBEsol": "monoclinic", "LDA": "monoclinic", "HSE06": "monoclinic", "r²SCAN+rVV10 in VASP": "monoclinic"}, "changes": {"from": "Hf0.5Zr0.5O2, as a (001) film at 0% biaxial strain", "the monoclinic (P2₁/c) phase's energy over that of the polar phase in the film's named orientation, in meV per formula unit": {"r²SCAN+rVV10": 2.5, "r²SCAN": 1.6, "PBEsol": 2.7, "LDA": 3.7, "HSE06": 2.2, "methods_agree_on_the_sign": "too close to tell"}, "the antipolar orthorhombic (Pbca) phase's energy over that of the polar phase in the film's named orientation, in meV per formula unit": {"r²SCAN+rVV10": -6.7, "r²SCAN": -7.5, "PBEsol": -6.0, "LDA": -5.3, "HSE06": -8.7, "methods_agree_on_the_sign": "yes"}, "the tetragonal (P4₂/nmc) phase's energy over that of the polar phase in the film's named orientation, in meV per formula unit": {"r²SCAN+rVV10": -4.7, "r²SCAN": -3.0, "PBEsol": -5.9, "LDA": -10.2, "HSE06": -5.4, "methods_agree_on_the_sign": "yes"}, "the non-polar orthorhombic (Pbcn) phase's energy over that of the polar phase in the film's named orientation, in meV per formula unit": {"r²SCAN+rVV10": -23.4, "r²SCAN": -24.0, "PBEsol": -21.9, "LDA": -21.3, "HSE06": -23.5, "methods_agree_on_the_sign": "yes"}, "the best-oriented polar phase's energy over that of the polar phase in the film's named orientation, in meV per formula unit": {"r²SCAN+rVV10": 0.0, "r²SCAN": 0.0, "PBEsol": 0.0, "LDA": 0.0, "HSE06": 0.0, "methods_agree_on_the_sign": "too close to tell"}, "the polar phase's gap, in eV": {"r²SCAN+rVV10": 0.02, "r²SCAN": 0.01, "PBEsol": 0.01, "LDA": 0.0, "HSE06": 0.02, "methods_agree_on_the_sign": "too close to tell"}, "the polar phase's last filled and first empty levels, in eV": {"HSE06": [0.01, 0.02]}}, "phases": {"polar orthorhombic (Pca2₁)": {"search": "PET-MAD relaxed 1 start, of which 1 kept this phase, and r²SCAN+rVV10 refined 1.", "r²SCAN+rVV10": {"a_b_c_A": [5.198, 4.989, 5.096], "volume_per_cation_site_A3": 33.04, "by_element": {"Hf": {"coordination": 6.8, "bond_A": 2.126, "bader_charge_e": 2.73}, "Zr": {"coordination": 6.8, "bond_A": 2.137, "bader_charge_e": 2.69}, "O": {"coordination": 3.4, "bond_A": 2.13, "bader_charge_e": -1.35}}, "mean_anion_shifts_from_fluorite_A": {"tetragonal_along_a": 0.347, "polar_along_c": 0.295, "antipolar_along_c": 0.292}, "mean_stress_in_the_plane_GPa": -5.0}, "r²SCAN": {"a_b_c_A": [5.214, 5.0, 5.11]}, "PBEsol": {"a_b_c_A": [5.19, 4.984, 5.09]}, "LDA": {"a_b_c_A": [5.146, 4.947, 5.049]}, "gap_eV": {"r²SCAN+rVV10": 4.6, "r²SCAN": 4.59, "PBEsol": 4.04, "LDA": 4.06, "HSE06": 5.74}}, "monoclinic (P2₁/c)": {"search": "PET-MAD relaxed 4 starts, of which 4 kept this phase, and r²SCAN+rVV10 refined 1.", "r²SCAN+rVV10": {"a_b_c_A": [5.198, 4.989, 5.301], "angles_deg": [81.7, 90.0, 90.0], "volume_per_cation_site_A3": 34.01, "by_element": {"Hf": {"coordination": 6.7, "bond_A": 2.119, "bader_charge_e": 2.72}, "Zr": {"coordination": 6.7, "bond_A": 2.13, "bader_charge_e": 2.68}, "O": {"coordination": 3.4, "bond_A": 2.124, "bader_charge_e": -1.35}}, "mean_stress_in_the_plane_GPa": -5.2}, "r²SCAN": {"a_b_c_A": [5.214, 5.0, 5.337], "angles_deg": [81.5, 90.0, 90.0]}, "PBEsol": {"a_b_c_A": [5.19, 4.984, 5.313], "angles_deg": [81.4, 90.0, 90.0]}, "LDA": {"a_b_c_A": [5.146, 4.947, 5.263], "angles_deg": [81.4, 90.0, 90.0]}, "gap_eV": {"r²SCAN+rVV10": 4.39, "r²SCAN": 4.36, "PBEsol": 3.77, "LDA": 3.78, "HSE06": 5.49}, "last_filled_and_first_empty_levels'_shifts_from_the_polar_phase_eV": {"HSE06": [-0.07, -0.32]}}, "antipolar orthorhombic (Pbca)": {"search": "PET-MAD relaxed 3 starts, of which 3 kept this phase, and r²SCAN+rVV10 refined 3.", "r²SCAN+rVV10": {"a_b_c_A": [5.198, 4.989, 5.088], "volume_per_cation_site_A3": 32.99, "by_element": {"Hf": {"coordination": 6.9, "bond_A": 2.13, "bader_charge_e": 2.73}, "Zr": {"coordination": 6.8, "bond_A": 2.142, "bader_charge_e": 2.69}, "O": {"coordination": 3.5, "bond_A": 2.134, "bader_charge_e": -1.35}}, "mean_stress_in_the_plane_GPa": -3.2}, "r²SCAN": {"a_b_c_A": [5.214, 5.0, 5.101]}, "PBEsol": {"a_b_c_A": [5.19, 4.984, 5.082]}, "LDA": {"a_b_c_A": [5.146, 4.947, 5.042]}, "gap_eV": {"r²SCAN+rVV10": 4.53, "r²SCAN": 4.52, "PBEsol": 3.97, "LDA": 3.98, "HSE06": 5.68}, "last_filled_and_first_empty_levels'_shifts_from_the_polar_phase_eV": {"HSE06": [-0.12, -0.18]}}, "tetragonal (P4₂/nmc)": {"search": "PET-MAD relaxed 2 starts, of which 2 kept this phase, and r²SCAN+rVV10 refined 2.", "r²SCAN+rVV10": {"a_b_c_A": [5.198, 4.989, 5.084], "volume_per_cation_site_A3": 32.96, "by_element": {"Hf": {"coordination": 6.6, "bond_A": 2.135, "bader_charge_e": 2.74}, "Zr": {"coordination": 6.7, "bond_A": 2.148, "bader_charge_e": 2.7}, "O": {"coordination": 3.3, "bond_A": 2.142, "bader_charge_e": -1.36}}, "mean_stress_in_the_plane_GPa": -3.6}, "r²SCAN": {"a_b_c_A": [5.214, 5.0, 5.096]}, "PBEsol": {"a_b_c_A": [5.19, 4.984, 5.075]}, "LDA": {"a_b_c_A": [5.146, 4.947, 5.032]}, "gap_eV": {"r²SCAN+rVV10": 4.83, "r²SCAN": 4.84, "PBEsol": 4.24, "LDA": 4.19, "HSE06": 5.96}, "last_filled_and_first_empty_levels'_shifts_from_the_polar_phase_eV": {"HSE06": [-0.16, 0.06]}}, "non-polar orthorhombic (Pbcn)": {"search": "PET-MAD relaxed 3 starts, of which 1 kept this phase, and r²SCAN+rVV10 refined 1.", "r²SCAN+rVV10": {"a_b_c_A": [5.198, 4.989, 5.661], "volume_per_cation_site_A3": 36.71, "by_element": {"Hf": {"coordination": 5.8, "bond_A": 2.084, "bader_charge_e": 2.74}, "Zr": {"coordination": 5.8, "bond_A": 2.097, "bader_charge_e": 2.71}, "O": {"coordination": 2.9, "bond_A": 2.09, "bader_charge_e": -1.36}}, "mean_stress_in_the_plane_GPa": 1.0}, "r²SCAN": {"a_b_c_A": [5.214, 5.0, 5.694]}, "PBEsol": {"a_b_c_A": [5.19, 4.984, 5.667]}, "LDA": {"a_b_c_A": [5.146, 4.947, 5.584]}, "gap_eV": {"r²SCAN+rVV10": 5.16, "r²SCAN": 5.09, "PBEsol": 4.58, "LDA": 4.68, "HSE06": 6.3}, "last_filled_and_first_empty_levels'_shifts_from_the_polar_phase_eV": {"HSE06": [-0.43, 0.14]}}, "best-oriented polar": {"search": "PET-MAD relaxed 4 starts, of which 4 kept this phase, and r²SCAN+rVV10 refined 3.", "r²SCAN+rVV10": {"a_b_c_A": [5.198, 4.989, 5.096], "volume_per_cation_site_A3": 33.04, "by_element": {"Hf": {"coordination": 6.8, "bond_A": 2.126, "bader_charge_e": 2.73}, "Zr": {"coordination": 6.8, "bond_A": 2.137, "bader_charge_e": 2.69}, "O": {"coordination": 3.4, "bond_A": 2.13, "bader_charge_e": -1.35}}, "mean_stress_in_the_plane_GPa": -5.0}, "r²SCAN": {"a_b_c_A": [5.214, 5.0, 5.11]}, "PBEsol": {"a_b_c_A": [5.19, 4.984, 5.09]}, "LDA": {"a_b_c_A": [5.146, 4.947, 5.049]}, "gap_eV": {"r²SCAN+rVV10": 4.6, "r²SCAN": 4.59, "PBEsol": 4.04, "LDA": 4.06, "HSE06": 5.74}, "last_filled_and_first_empty_levels'_shifts_from_the_polar_phase_eV": {"HSE06": [0.0, 0.0]}}}, "r²SCAN+rVV10_structure_of_the_polar_phase": {"cell_A": [[10.396, 0.0, 0.0], [0.0, 9.979, 0.0], [-0.008, 0.01, 10.192]], "fractional_positions": {"Hf": "0.0161 0.0095 0.0001; 0.0162 0.0099 0.4999; 0.9832 0.2401 0.7494; 0.0163 0.5096 0.5006; 0.9839 0.7407 0.2504; 0.2664 0.2414 0.5000; 0.2663 0.7406 0.4997; 0.4837 0.2411 0.2505; 0.4839 0.2411 0.7502; 0.5166 0.5093 0.0003; 0.5164 0.5091 0.5002; 0.4838 0.7400 0.2501; 0.7336 0.0100 0.7502; 0.7662 0.2402 0.9996; 0.7661 0.2407 0.5003; 0.7663 0.7412 0.0006", "Zr": "0.9841 0.2410 0.2503; 0.0147 0.5089 0.9996; 0.9837 0.7420 0.7501; 0.2340 0.0083 0.2503; 0.2338 0.0095 0.7491; 0.2661 0.2412 0.9996; 0.2344 0.5090 0.2504; 0.2341 0.5086 0.7494; 0.2654 0.7406 0.9999; 0.5161 0.0091 0.9999; 0.5155 0.0096 0.4995; 0.4846 0.7408 0.7498; 0.7343 0.0090 0.2497; 0.7338 0.5085 0.2501; 0.7340 0.5081 0.7503; 0.7663 0.7415 0.4999", "O": "0.1315 0.1450 0.1250; 0.1183 0.1462 0.3763; 0.1309 0.1476 0.6246; 0.1167 0.1462 0.8748; 0.0647 0.4118 0.1829; 0.1835 0.4118 0.4342; 0.0637 0.4117 0.6828; 0.1845 0.4122 0.9334; 0.1311 0.6464 0.1264; 0.1180 0.6470 0.3761; 0.1321 0.6463 0.6245; 0.1177 0.6459 0.8753; 0.0645 0.9111 0.1819; 0.1844 0.9120 0.4345; 0.0639 0.9132 0.6815; 0.1840 0.9125 0.9326; 0.3827 0.1046 0.1259; 0.3678 0.1060 0.3753; 0.3818 0.1057 0.6250; 0.3686 0.1050 0.8746; 0.3151 0.3377 0.1833; 0.4336 0.3398 0.4317; 0.3149 0.3374 0.6820; 0.4351 0.3394 0.9310; 0.3828 0.6038 0.1252; 0.3685 0.6048 0.3757; 0.3819 0.6042 0.6241; 0.3687 0.6035 0.8756; 0.3156 0.8373 0.1836; 0.4344 0.8384 0.4316; 0.3144 0.8381 0.6811; 0.4341 0.8387 0.9323; 0.6318 0.1474 0.1253; 0.6182 0.1481 0.3755; 0.6320 0.1471 0.6259; 0.6190 0.1470 0.8749; 0.5640 0.4118 0.1824; 0.6839 0.4117 0.4341; 0.5638 0.4117 0.6821; 0.6843 0.4113 0.9342; 0.6314 0.6468 0.1254; 0.6172 0.6460 0.3755; 0.6317 0.6453 0.6253; 0.6181 0.6460 0.8767; 0.5649 0.9114 0.1836; 0.6848 0.9128 0.4334; 0.5650 0.9132 0.6837; 0.6852 0.9117 0.9321; 0.8819 0.1040 0.1241; 0.8682 0.1047 0.3761; 0.8814 0.1035 0.6250; 0.8680 0.1035 0.8749; 0.8148 0.3382 0.1806; 0.9331 0.3396 0.4334; 0.8144 0.3367 0.6825; 0.9338 0.3379 0.9306; 0.8818 0.6053 0.1257; 0.8693 0.6043 0.3756; 0.8824 0.6038 0.6254; 0.8668 0.6055 0.8760; 0.8149 0.8374 0.1828; 0.9349 0.8399 0.4311; 0.8143 0.8391 0.6832; 0.9343 0.8388 0.9343"}}, "run_times": ["one phase's search with PET-MAD, and its r²SCAN+rVV10 relaxations in our DFT code, 5 runs (96 atoms): 59 to 85 s each on 4 vCPUs (AMD EPYC).", "tighter r²SCAN+rVV10 relaxations of the phases in our DFT code, 7 runs (96 atoms): 44 to 124 s each on 8 vCPUs (AMD EPYC, Intel Xeon).", "one phase's r²SCAN+rVV10 relaxations in our DFT code as a clamped film, with starts and steps from PET-MAD, 6 runs (96 atoms): 33 to 122 s each on 16 vCPUs (AMD EPYC).", "r²SCAN+rVV10 single points in our DFT code, with a search for lower electronic states and Bader charges (96 atoms): 700 s on 16 vCPUs (AMD EPYC).", "the phases, bands and saddle relaxed again in r²SCAN, in our DFT code, with steps from PET-MAD (96 atoms): 706 s on 16 vCPUs (AMD EPYC).", "tighter r²SCAN relaxations of the phases in our DFT code (96 atoms): 676 s on 8 vCPUs (Intel Xeon).", "r²SCAN single points in our DFT code, with a search for lower electronic states (96 atoms): 316 s on 16 vCPUs (AMD EPYC).", "the phases, bands and saddle relaxed again in PBEsol, in our DFT code, with steps from PET-MAD (96 atoms): 484 s on 16 vCPUs (AMD EPYC).", "tighter PBEsol relaxations of the phases in our DFT code (96 atoms): 501 s on 8 vCPUs (Intel Xeon).", "PBEsol single points in our DFT code, with a search for lower electronic states (96 atoms): 81 s on 16 vCPUs (AMD EPYC).", "the phases, bands and saddle relaxed again in LDA, in our DFT code, with steps from PET-MAD (96 atoms): 647 s on 16 vCPUs (AMD EPYC).", "tighter LDA relaxations of the phases in our DFT code (96 atoms): 173 s on 8 vCPUs (AMD EPYC).", "LDA single points in our DFT code, with a search for lower electronic states (96 atoms): 88 s on 16 vCPUs (AMD EPYC).", "HSE06 single points in our DFT code, with a search for lower electronic states (96 atoms): 81 s on one H200."]}